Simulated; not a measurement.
{"formula": "Ta2VB6", "space_group": "P6/mmm", "property": "plasma frequency and Fermi velocity", "method": {"name": "r²SCAN", "program": "The DFT code and BoltzTraP2 26.3.1", "known_error": "In our tests on 28 metals, its plasma frequencies missed the measured ones by 13% in the median and were mostly too high, most of all in the magnets Fe and FeSn, at 1.7 and 2.6 times the measured."}, "notes": ["BoltzTraP2 interpolated the bands from 4620 irreducible k-points. The sums over the Fermi surface are at 300 K, without spin–orbit coupling. The plasma frequency is Drude's, unscreened. All electrons are taken to have one mean free path λ, which isn't calculated. Correlations that make electrons heavier are left out.", "These are the figures of the magnetic order that is given, and can change much with that order."], "caution": "The crystal's structure or ground state is in some doubt; see the notes after the results.", "values": {"plasma_frequency_eV": 5.99, "rms_fermi_velocity_1e5_m_per_s": 6.13, "resistivity_times_mean_free_path_1e-16_ohm_m2": 8.9, "lowest_plasma_frequency_eV": 5.41, "highest_plasma_frequency_eV": 6.26, "resistivity_times_mean_free_path_along_best_axis_1e-16_ohm_m2": 8.16, "resistivity_times_mean_free_path_along_worst_axis_1e-16_ohm_m2": 10.9}, "structure": {"cell": {"a": 3.06, "c": 9.638}, "sites": [["Ta", "2e", 0, 0, 0.3274], ["V", "1a", 0, 0, 0], ["B", "2d", "1/3", "2/3", 0.5], ["B", "4h", "1/3", "2/3", 0.1551]], "relaxed_in": "r²SCAN", "starting_structure": "a calculated one, made by putting other elements into a structure from the Materials Project or the Crystallography Open Database and relaxing it with the learned potential PET-OMat"}, "ground_state": {"method": "r²SCAN", "program": "dft", "energy_above_hull_meV_per_atom": 48, "magnetic_order": "antiferromagnetic", "kind_of_order_is_decided_in_this_method": false}, "notes_on_the_results": {"notes": ["The plasma frequency is 6.26 eV in the ab plane and 5.41 along c, with a root mean square of 5.99. On their own k-mesh, these sums have 0.32 states per eV and atom at the Fermi level.", "The resistivity times λ is 8.16 × 10⁻¹⁶ Ω m² in the ab plane and 10.9 along c, with a harmonic mean of 8.90.", "The remaining notes are on the crystal's structure and ground state.", "Another structure of this formula, one from Alexandria in space group P6/mmm too but with its atoms arranged differently, lies 5 meV per atom below the crystal.", "The magnetic order is undecided, since the lowest states are too close to rank with confidence. Only some starts reach its moments, and DFT often gives such a metal moments that the real one lacks, so this one's may not be real."]}, "run_times": {"this_property": ["r²SCAN single point with band energies, 15 runs (18 atoms, 900 k-points, spin-polarised): from 27 s (bands at 98 k-points) to 68 s (bands at 770 k-points) on 16 vCPUs, summing to 11 min.", "BoltzTraP2, band interpolation and Boltzmann transport, 4 runs (18 atoms, 18 bands): from 13 s (98 irreducible k-points) to 24 s (1,610 irreducible k-points) on 4 vCPUs (AMD EPYC), summing to 72 s.", "BoltzTraP2, band interpolation and Boltzmann transport (18 atoms, 18 bands, 4,620 irreducible k-points): 86 s on 32 vCPUs (Intel Xeon).", "Together these used 3.8 vCPU-hours."]}}